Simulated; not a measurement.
{"property": "core-level binding energies and their shifts (XPS)", "surface": "bare wurtzite ZnO(10-10)", "species": "SiMe3Cl (chlorotrimethylsilane), after a reaction on the surface. It is split into C3H9Si (bonded to the surface's O) and Cl (bonded to the surface's Zn). Within the adsorbate 1 Si–Cl bond opened.", "structure_from": "r²SCAN+rVV10 in our DFT code relaxed it, after a search with a learned potential. That search was for the whole adsorbate and met this product on the way, so other products may lie lower, and the barrier to it wasn't calculated. In that functional it lies at -2.33 eV from the clean slab and the free adsorbate.", "series": ["Core levels of the products of the adsorption of trimethylsilyl compounds, Me3SiX, on bare wurtzite ZnO(10-10), changing the group X", "Core levels of the products of the adsorption of SiMe3Cl on the bare nonpolar faces of hexagonal semiconductors, changing the compound", "Core levels of the products of the adsorption of SiMe3Cl on bare oxides, changing the oxide", "Core levels of the products of the adsorption of SiMe3Cl on wurtzite ZnO(10-10), changing how the surface is ended"], "slab": "The slab was cut from the bulk crystal, with 4 bilayers, of which the lowest 2 are held. Its back is bare and relaxed. Here its cell has 64 Zn, 64 O, Si, 3 C, 9 H and Cl in all, on 1.34 nm², which makes 0.75 of the added species per nm².", "definition": "A binding energy is the energy that takes one electron out of that atom's core shell, with the other electrons relaxed and the nuclei held, as in the main line of an X-ray photoelectron spectrum (XPS). It counts from the clean face's vacuum level, with the substrate's own lines held where they are on the clean face, as spectra are aligned in practice. A measured spectrum counts from the sample's Fermi level, and so lies several eV lower, so it's the distances between the lines here, the substrate's included, that compare with one. A shift is this line less the other, so that a positive one is a higher binding energy. Its initial-state part is the change in the depth of the shell's Kohn–Sham level without a hole, and its final-state part is the rest, which is negative where the hole is better screened. Satellites, multiplets and vibrations are left out.", "method": "Plane-wave PAW DFT in VASP 6.6.1, in r²SCAN, HSE06 and PBEsol, all on that one structure, with a cutoff of 450 eV, real-space projectors, Gaussian smearing of 0.05 eV, the Γ point, and the Coulomb kernel cut off across the vacuum. The PAW files are Zn, O, Si_GW, C, H and Cl_GW. Each energy is the difference of two self-consistent total energies, with and without the hole (ΔSCF). The hole is spherical and has no spin, and the rest of the core is frozen. The runs have no spin. The electron leaves the slab. Our own classical correction turns the thin slab, with a hole in every cell, into a thick solid with one hole. It treats the hole as a charge in a layered dielectric (after Komsa and Pasquarello, Phys. Rev. Lett. 110, 095505, 2013), whose permittivity is the slab's own answer to a field in r²SCAN. With a hole the bands' fillings are held, with few or no empty bands, so VASP's warnings of too few bands and of their order are expected. The energy is minimised until a step gains under 3 meV, or for at most 16 steps (twice, if those still gain over 30), in PBEsol from the ground state's orbitals, and then in each other functional from the last one's. That aims at the state which grows out of the ground state, though where the hole pulls an empty level down, electrons can drift into it. Charges are Bader's, from critic2, and count the hole's own. They're only a rough guide to a shift, since a hole makes its atom's basin swell, and the border between two atoms of one element moves easily. So a species' gain of Bader electrons overstates what the hole draws from the slab, most of all where its atom is bonded to the surface. A bond here is a distance within about 0.4 Å of the sum of two covalent radii. For H that is 0.3 Å, so a line's fragment may be named without an H that bridges to the surface.", "scale": "The calculation gives only differences, so each functional is made to match one measured line of each element, which no shift depends on: Si 2p3/2 at 107.1 eV in SiH4 gas (our estimate from the 107.3 eV that Ozaki et al., 2016 give for Si 2p, which we take for the doublet's centre); Cl 2p3/2 at 207.39 eV in HCl gas (as given by Beach, 1985); C 1s at 290.84 eV in CH4 gas (as given by Wang and Chong, 2025); Zn 2p3/2 at 1021.8 eV from the Fermi level in zinc (as given by the X-Ray Data Booklet), with HSE06 made to match r²SCAN on ZnMe2 gas instead; O 1s at 539.9 eV in H2O gas (as given by Ozaki et al., 2016). ", "known_errors": "Our lab check was on OH, water and small molecules on oxides, half of them on TiO₂. r²SCAN missed 14 measured shifts between two lines of one element in one sample by 0.30 eV on average, or 11% of their mean size (HSE06 by 0.31 eV and PBEsol by 0.29 eV), and by 1.1 at most, and had the right sign in 14 of the 14 of 0.2 eV or more. It missed 4 distances between lines of unlike elements by 0.34 eV on average, or 0.16% (HSE06 by 0.26 eV and PBEsol by 0.53 eV), and by 0.5 at most. That met our own marks. It had no case like this one, with such a species on this sort of substrate, so these values' errors may be larger. The scale of Zn is set in a metallic crystal, and carries over to other materials less well. On such scales r²SCAN's binding energies of gases were off from measurements by -0.1 to +0.1 eV for Sn, -1.2 to -0.3 eV for Ti, -1.1 to -0.3 eV for Cr, +0.3 to +0.4 eV for Fe and +0.2 to +0.9 eV for Co (at most 0.3%), and no other element was tested. A distance between such a line and another element's has that error too, and shifts between like compounds should be surer. On the molecules by which we chose the PAW files, r²SCAN's shifts differed on average from those of all-electron PySCF, whose whole core relaxes, by 0.18 eV for Si (7%; 6 molecules; 0.11 eV in the final-state part alone), 0.09 eV for Cl (3%; 7 molecules; 0.03 eV in the final-state part alone), 0.05 eV for C (1%; 10 molecules; 0.03 eV in the final-state part alone), 0.14 eV for Zn (6%; 3 molecules; 0.29 eV in the final-state part alone) and 0.03 eV for O (2%; 8 molecules; 0.05 eV in the final-state part alone). In tests on a few insulators and semiconductors, a line moved by 0.03 eV on average and 0.16 at most with the holes twice as far apart, at the same coverage (21 holes, in PBEsol); by 0.03 eV on average and 0.10 at most with a thicker slab (9 holes, in PBEsol); by 0.01 eV on average and 0.08 at most with a finer k-mesh (15 holes, in PBEsol); by 0.03 eV on average and 0.13 at most with a cutoff of 600 eV and exact projectors (9 holes, in r²SCAN). Between our thin slabs of one compound, the distance of the substrate's own lines from each other varies by up to about 0.4 eV (0.7 in SrTiO₃). No shift of a surface species from a free molecule was checked against measurements, and such a one also has the error of the face's vacuum level. The lines are for this coverage, and include the field of the species in the other cells. In three PBEsol tests outside metals, a quarter of the coverage moved a line by 0.14 to 0.37 eV, or 14 to 27% of the species' change to the vacuum level. A line also depends on its structure: bonds 0.02 Å shorter moved one molecule's Hf 4f by 0.22 eV.", "substrate": {"about": "Its own lines are of a hole on one atom near the clean slab's middle, which is only 5 Å under its outermost atoms, moved by their initial-state shifts to the mean of that element's atoms there.", "binding_energy_eV": {"Zn 2p3/2": {"r²SCAN": 1026.1, "HSE06": 1026.16, "PBEsol": 1026.03}, "O 1s": {"r²SCAN": 535.47, "HSE06": 535.37, "PBEsol": 535.62}}, "electronic_permittivity_in_the_slab's_middle_in_r²SCAN": 4.6, "change_of_the_vacuum_level_from_the_clean_face's_in_r²SCAN_eV": -0.22}, "lines": [{"line": "Si 2p3/2", "atom": "Si1", "which_is": "Si in C3H9Si, bonded to 3 C, and to O of the surface", "atoms_like_it_with_itself": 1, "bond_lengths_ang": {"C": [1.86, 1.86, 1.88], "surface O": [1.7]}, "height_over_the_clean_face's_outermost_heavy_atom_ang": 1.8, "binding_energy_eV": {"r²SCAN": 106.12, "HSE06": 106.17, "PBEsol": 106.03}, "shifts": [{"from": "free SiMe3Cl's Si bonded to 3 C and Cl", "eV": {"r²SCAN": -0.79, "HSE06": -0.78, "PBEsol": -0.87}, "initial-state_part_in_r²SCAN_eV": 0.34, "final-state_part_in_r²SCAN_eV": -1.13}], "in_r²SCAN": {"bader_charge_without_and_with_the_hole_e": [2.88, 2.14], "species'_gain_of_bader_electrons_with_the_hole": 0.28, "correction_for_the_hole's_images_already_included_eV": 2.72}}, {"line": "Cl 2p3/2", "atom": "Cl2", "which_is": "Cl, bonded to 2 Zn of the surface", "atoms_like_it_with_itself": 1, "bond_lengths_ang": {"surface Zn": [2.35, 2.4]}, "height_over_the_clean_face's_outermost_heavy_atom_ang": 1.8, "binding_energy_eV": {"r²SCAN": 203.73, "HSE06": 203.7, "PBEsol": 203.76}, "shifts": [{"from": "free SiMe3Cl's Cl bonded to Si", "eV": {"r²SCAN": -1.6, "HSE06": -1.6, "PBEsol": -1.56}, "initial-state_part_in_r²SCAN_eV": 0.13, "final-state_part_in_r²SCAN_eV": -1.73}], "in_r²SCAN": {"bader_charge_without_and_with_the_hole_e": [-0.62, 0.05], "species'_gain_of_bader_electrons_with_the_hole": 0.29, "correction_for_the_hole's_images_already_included_eV": 2.62}}, {"line": "C 1s", "atom": "C3", "which_is": "C in C3H9Si, bonded to 3 H and Si", "atoms_like_it_with_itself": 2, "bond_lengths_ang": {"H": [1.09, 1.09, 1.1], "Si": [1.86]}, "height_over_the_clean_face's_outermost_heavy_atom_ang": 2.5, "binding_energy_eV": {"r²SCAN": 289.12, "HSE06": 289.17, "PBEsol": 289.1}, "shifts": [{"from": "free SiMe3Cl's C bonded to 3 H and Si", "eV": {"r²SCAN": -1.02, "HSE06": -1.0, "PBEsol": -1.09}, "initial-state_part_in_r²SCAN_eV": 0.15, "final-state_part_in_r²SCAN_eV": -1.17}], "in_r²SCAN": {"bader_charge_without_and_with_the_hole_e": [-0.78, -1.43], "species'_gain_of_bader_electrons_with_the_hole": 0.13, "range_of_the_like_atoms'_initial-state_shifts_from_this_one_eV": [0.0, 0.12], "correction_for_the_hole's_images_already_included_eV": 2.81}}, {"line": "C 1s", "atom": "C4", "which_is": "C in C3H9Si, bonded to 3 H and Si", "atoms_like_it_with_itself": 1, "bond_lengths_ang": {"H": [1.09, 1.1, 1.1], "Si": [1.88]}, "height_over_the_clean_face's_outermost_heavy_atom_ang": 2.0, "binding_energy_eV": {"r²SCAN": 289.41, "HSE06": 289.49, "PBEsol": 289.35}, "shifts": [{"from": "free SiMe3Cl's C bonded to 3 H and Si", "eV": {"r²SCAN": -0.74, "HSE06": -0.68, "PBEsol": -0.85}, "initial-state_part_in_r²SCAN_eV": 0.71, "final-state_part_in_r²SCAN_eV": -1.45}], "in_r²SCAN": {"bader_charge_without_and_with_the_hole_e": [-0.75, -1.4], "species'_gain_of_bader_electrons_with_the_hole": 0.14, "correction_for_the_hole's_images_already_included_eV": 2.7}}, {"line": "Zn 2p3/2", "atom": "Zn5", "which_is": "surface Zn bonded to 3 O, and to Cl of the species", "atoms_like_it_with_itself": 1, "bond_lengths_ang": {"O": [1.89, 1.98, 1.99], "species Cl": [2.4]}, "height_over_the_clean_face's_outermost_heavy_atom_ang": 0.0, "binding_energy_eV": {"r²SCAN": 1026.4, "HSE06": 1026.46, "PBEsol": 1026.32}, "shifts": [{"from": "the substrate's own line", "eV": {"r²SCAN": 0.3, "HSE06": 0.3, "PBEsol": 0.29}, "initial-state_part_in_r²SCAN_eV": 0.19, "final-state_part_in_r²SCAN_eV": 0.11}], "in_r²SCAN": {"bader_charge_without_and_with_the_hole_e": [1.25, 1.82], "correction_for_the_hole's_images_already_included_eV": 2.44}}, {"line": "Zn 2p3/2", "atom": "Zn6", "which_is": "surface Zn bonded to 3 O, and to Cl of the species", "atoms_like_it_with_itself": 1, "bond_lengths_ang": {"O": [1.94, 1.95, 2.1], "species Cl": [2.35]}, "height_over_the_clean_face's_outermost_heavy_atom_ang": 0.1, "binding_energy_eV": {"r²SCAN": 1027.13, "HSE06": 1027.22, "PBEsol": 1026.98}, "shifts": [{"from": "the substrate's own line", "eV": {"r²SCAN": 1.03, "HSE06": 1.06, "PBEsol": 0.95}, "initial-state_part_in_r²SCAN_eV": 0.88, "final-state_part_in_r²SCAN_eV": 0.15}], "in_r²SCAN": {"bader_charge_without_and_with_the_hole_e": [1.27, 1.83], "correction_for_the_hole's_images_already_included_eV": 2.47}}, {"line": "O 1s", "atom": "O7", "which_is": "surface O bonded to 3 Zn, and to Si of the species", "atoms_like_it_with_itself": 1, "bond_lengths_ang": {"Zn": [2.05, 2.09, 2.1], "species Si": [1.7]}, "height_over_the_clean_face's_outermost_heavy_atom_ang": 0.2, "binding_energy_eV": {"r²SCAN": 536.61, "HSE06": 536.56, "PBEsol": 536.64}, "shifts": [{"from": "the substrate's own line", "eV": {"r²SCAN": 1.14, "HSE06": 1.19, "PBEsol": 1.03}, "initial-state_part_in_r²SCAN_eV": 0.69, "final-state_part_in_r²SCAN_eV": 0.45}], "in_r²SCAN": {"bader_charge_without_and_with_the_hole_e": [-1.47, -0.91], "correction_for_the_hole's_images_already_included_eV": 2.52}}], "agreement_of_the_functionals": {"shifts_whose_sign_they_agree_on": 7, "shifts_whose_sign_they_disagree_on": 0, "their_mean_span": "0.10 eV, or 10% of the shifts' mean size"}, "clean_face's_top_atoms'_binding_energies_in_r²SCAN_eV": ["O bonded to 3 Zn, 0.0 Å deep: 534.74", "Zn bonded to 3 O, 0.3 Å deep: 1026.92", "Zn bonded to 4 O, 0.8 Å deep: 1025.75", "O bonded to 4 Zn, 1.0 Å deep: 535.83"], "structure": {"about": "In Å, with z along the outward normal. The atoms with lines are numbered, and the rest of the species and the slab's nearest atoms follow.", "cell_ang": [[12.903, 0.0, 0.0], [0.0, 10.392, 0.0], [0.0, 0.0, 24.0]], "atoms": ["Si1 0.00 0.00 0.00", "Cl2 -1.87 -3.07 -0.03", "C3 -1.66 0.44 0.70", "C4 1.08 1.53 0.18", "Zn5 -3.34 -2.49 -1.83", "Zn6 -0.37 -2.59 -1.77", "O7 -0.17 -0.50 -1.62", "H 1.22 1.66 1.25", "H 2.07 1.38 -0.26", "H 0.67 2.50 -0.16", "C 0.97 -1.30 0.92", "H 1.99 -1.31 0.52", "H 1.03 -1.03 1.98", "H 0.55 -2.31 0.88", "H -1.58 0.60 1.78", "H -2.02 1.38 0.27", "H -2.42 -0.32 0.51", "O -3.42 -0.60 -1.85", "O -1.82 -3.13 -2.95", "O 1.29 -3.07 -2.66", "O -4.99 -3.16 -2.70", "Zn 1.44 0.07 -2.74", "Zn -1.87 0.02 -2.70", "Zn -0.22 2.89 -2.21", "Zn 2.98 2.87 -2.20", "O 2.99 -0.53 -1.81", "O 1.38 2.02 -2.86", "O -0.23 4.69 -1.87", "Zn -1.85 5.32 -2.68", "Zn 2.99 -2.36 -2.14", "O -1.80 1.98 -2.79", "Zn -5.03 0.01 -2.63", "Zn 1.38 5.33 -2.65", "Zn -3.42 2.81 -2.20", "Zn -5.05 5.27 -2.63", "Zn -5.02 -2.54 -4.62", "Zn -1.84 -2.50 -4.75", "O -3.43 4.61 -1.87", "Zn -6.64 -2.37 -2.15", "Zn 1.34 -2.55 -4.62", "O 1.37 -0.58 -4.59"]}, "run_times": ["the ground state of a slab in VASP, in PBEsol and then r²SCAN and then HSE06, with its answer to a field (142 atoms): 3,413 s on 16 vCPUs (AMD EPYC).", "a core hole of a slab in VASP, in PBEsol and then r²SCAN and then HSE06, 7 runs (142 atoms): 2,491 to 4,134 s each on 16 vCPUs (AMD EPYC, Intel Xeon)."]}